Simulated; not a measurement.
{"formula": "C14H16O4S", "space_group": "P-1", "property": "spin–orbit splittings at the band edges", "method": {"name": "r²SCAN with spin–orbit coupling", "program": "dft", "known_error": "In our tests on 11 semiconductors with no atom heavier than tellurium, r²SCAN's split-off energies were typically 5% under the measured ones (in Carrier and Wei, arXiv:cond-mat/0403409), while its gaps are usually too narrow, and its spin splittings have had only one test against measurement (Sakano et al., arXiv:1205.3005)."}, "notes": ["The bands, and so the gap, were made self-consistent with spin–orbit coupling, with no atom moved.", "The crystal has an inversion, which with time reversal keeps every level twofold, so no band's spins are split.", "Coordinates of k are in the reciprocal axes of the conventional cell.", "The remaining notes are on the crystal's structure and ground state.", "In a crystal of molecules, the gap in r²SCAN+rVV10 was typically 35 to 45% narrower than by G₀W₀ in our tests."], "values": {"r²SCAN_gap_without_the_coupling_eV": 3.52, "r²SCAN_gap_with_the_coupling_eV": 3.52, "valence_top_at": "zone-boundary point k = (0.5, −0.5, 0)", "conduction_bottom_at": "zone-boundary point k = (0, 0.5, −0.5)", "valence_spin_splitting_meV": 0, "valence_spin_splitting_coefficient_α_eV_Å": 0, "conduction_spin_splitting_meV": 0, "conduction_spin_splitting_coefficient_α_eV_Å": 0}, "structure": {"cell": {"a": 7.937, "b": 8.689, "c": 10.209, "alpha": 106.92, "beta": 91.88, "gamma": 111.7}, "sites": [["C", "2i", 0.0479, -0.0093, 0.1993], ["C", "2i", 0.0959, 0.7175, 0.2867], ["C", "2i", 0.1446, 0.036, 0.3407], ["C", "2i", 0.1693, 0.6988, 0.1505], ["C", "2i", 0.1692, 0.9021, 0.3839], ["C", "2i", 0.1979, 0.5404, 0.0888], ["C", "2i", 0.1996, 0.8115, 0.0753], ["C", "2i", 0.2133, 0.3671, 0.435], ["C", "2i", 0.2183, 0.1989, 0.4391], ["C", "2i", 0.2611, 0.9632, 0.5163], ["C", "2i", 0.3098, 0.8671, 0.6004], ["C", "2i", 0.3884, 0.6885, 0.9515], ["C", "2i", 0.4278, 0.6472, 0.8052], ["C", "2i", 0.4393, 0.2143, 0.9419], ["H", "2i", 0.0238, 0.0987, 0.181], ["H", "2i", 0.0548, 0.3345, 0.7323], ["H", "2i", 0.0819, 0.1237, 0.8248], ["H", "2i", 0.1111, 0.3981, 0.4949], ["H", "2i", 0.1307, 0.6326, 0.333], ["H", "2i", 0.1785, 0.3612, 0.3289], ["H", "2i", 0.2306, 0.8591, 0.6858], ["H", "2i", 0.2997, 0.5823, 0.7324], ["H", "2i", 0.2831, 0.7339, 0.5355], ["H", "2i", 0.3457, 0.4768, 0.4792], ["H", "2i", 0.3584, 0.2938, 0.9574], ["H", "2i", 0.3599, 0.0899, 0.9562], ["H", "2i", 0.4554, 0.93, 0.6453], ["H", "2i", 0.5034, 0.5628, 0.7906], ["H", "2i", 0.4721, 0.1911, 0.8372], ["H", "2i", 0.5129, 0.7681, 0.7872], ["O", "2i", 0.1516, 0.4141, 0.1294], ["O", "2i", 0.1598, 0.9503, 0.0942], ["O", "2i", 0.2771, 0.5273, 0.9704], ["O", "2i", 0.28, 0.7926, 0.9622], ["S", "2i", 0.318, 0.1865, 0.5865]], "relaxed_in": "r²SCAN+rVV10", "starting_structure": "a measured one from the Crystallography Open Database"}, "ground_state": {"method": "r²SCAN+rVV10", "program": "dft", "energy_above_hull_meV_per_atom": 180, "magnetic_order": "none"}, "notes_on_the_results": {"notes": ["Without the coupling, neither edge is a threefold level that lies clear of the other bands, so no split-off energy is given."]}, "run_times": {"this_property": ["r²SCAN single point, 2 runs (70 atoms): 9 s (18 k-points) and 21 s (72 k-points) on 16 vCPUs (AMD EPYC).", "r²SCAN single point with band energies, 3 runs (70 atoms, 18 k-points): from 15 s (bands at 30 k-points) to 52 s (bands at 95 k-points) on 16 vCPUs, summing to 88 s.", "r²SCAN+SOC single point with band energies (70 atoms, 18 k-points, with a search for the band edges over many further k-points): 26 s on 16 vCPUs (AMD EPYC).", "Together these used 38 vCPU-minutes."]}}